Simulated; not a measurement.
{"formula": "InAs", "space_group": "F-43m", "property": "the elastic constants, and the bulk, shear and Young's moduli", "method": {"name": "small strains, starting from the crystal as relaxed in optB86b-vdW", "program": "VASP 6.6.1", "run_in": "optB86b-vdW", "as_run": ["VASP strained the relaxed crystal, in optB86b-vdW."], "in_general": "The cell is strained slightly along each independent direction, its atoms are relaxed, and the elastic constants are read from the stresses, in the ground state's own method and magnetic order. The moduli are Hill's means for a dense polycrystal at 0 K. They say how a perfect crystal gives at first, and nothing of when it yields or breaks. Our DFT code, VASP or ABINIT gives the forces and stresses, and our own scripts fit the constants to them. Outside our DFT code they also relax the atoms, and they correct VASP's stress for its cutoff."}, "notes": ["VASP strained the relaxed crystal, in optB86b-vdW."], "structure": {"cell": {"a": 6.13}, "sites": [["In", "4a", 0, 0, 0], ["As", "4c", 0.25, 0.25, 0.25]], "relaxed_in": "optB86b-vdW", "starting_structure": "a measured one from the Crystallography Open Database"}, "values": {"bulk_modulus_in_GPa": 52, "shear_modulus_in_GPa": 25, "Young's_modulus_in_GPa": 65}, "notes_on_the_results": {"notes": ["Elastic constants in GPa (atoms relaxed under strains of about 2%): C₁₁ = 73.8, C₁₂ = 41.5, C₄₄ = 33.7.", "A polycrystal, by Hill's mean: bulk modulus 52.2 GPa, shear modulus 25.1 GPa, Young's modulus 64.9 GPa, Poisson's ratio 0.29."]}, "run_times": {"this_calculation": ["The learned potential PET-OMat, finite-difference Hessian to precondition DFT's relaxation, 2 runs (2 atoms): 8 s each on 4 vCPUs (AMD EPYC).", "VASP, optB86b-vdW relaxation in a fixed cell for the elastic constants, 2 runs (2 atoms, 19×19×19 k-mesh, 3 steps): 5.4 to 5.5 min each on 16 vCPUs (AMD EPYC).", "Together these used 2.9 vCPU-hours."]}}